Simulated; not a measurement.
{"formula": "Nd2Ta2O7Cl2", "space_group": "C2/m", "property": "effective masses", "method": {"name": "r²SCAN without spin–orbit coupling or phonons, as the bare bands' conductivity masses, averaged over each edge's carriers at 300 K", "program": "Our DFT code and BoltzTraP2 26.3.1"}, "notes": ["A carrier's mass is the harmonic mean over directions.", "The distance to the next band is the least at one k-point, among the states within 0.1 eV of the edge.", "Spin–orbit coupling on its heavy atoms can change the masses markedly.", "Real 4f levels, which are left out, can lie within the gap, and then take the place of a band edge.", "Coordinates of k are in the reciprocal axes of the conventional cell.", "The remaining notes are on the crystal's structure and ground state.", "Nd is calculated as trivalent, with its 4f electrons held in the core, so their moment and levels are left out. Its PAW file is pslibrary's, regenerated with an added f projector that was set by agreement with VASP.", "The gap in r²SCAN is usually too narrow, but the 4f levels that are left out, above all Pr's and Tb's, can really lie inside a wide gap, and make the real one narrower still.", "The ground state's values with spin–orbit coupling are our DFT code's without it, plus the changes that VASP finds in r²SCAN, since our DFT code can't add it with our PAW files that hold 4f electrons in the core."], "caution": "Some of these results are doubtful; see the notes after them.", "values": {"electron_mass_mₑ": 3.1, "electron_masses_by_direction_mₑ": {"along b": 1.3, "at 4° from c": 7.6, "at 4° from the normal to the bc plane": 24}, "electron_density_of_states_mass_mₑ": 5.2, "effective_density_of_conduction_states_at_300_K_per_cm3": 2.9e+20, "conduction_bottom_at": "zone-boundary point k = (1, 0, 0)", "distance_to_the_next_conduction_band_eV": 0.24, "hole_mass_mₑ": 2.7, "hole_masses_by_direction_mₑ": {"along b": 1.3, "at 16° from a": 3.5, "at 16° from the normal to the ab plane": 12}, "hole_density_of_states_mass_mₑ": 5.3, "effective_density_of_valence_states_at_300_K_per_cm3": 3e+20, "valence_top_at": "near k = (0, 0.48, 0)", "distance_to_the_next_valence_band_eV": 0.12}, "structure": {"cell": {"a": 15.408, "b": 3.923, "c": 6.912, "beta": 113.61}, "sites": [["Nd", "4i", 0.3085, 0, 0.3358], ["Ta", "4i", 0.0344, 0, 0.2977], ["O", "2a", 0, 0, 0], ["O", "4i", 0.0809, 0, 0.6528], ["O", "4i", 0.1741, 0, 0.4298], ["O", "4i", 0.4553, 0, 0.6638], ["Cl", "4i", 0.3219, 0, 0.9333]], "relaxed_in": "r²SCAN", "starting_structure": "a calculated one from the Materials Project"}, "ground_state": {"method": "r²SCAN", "program": "our DFT code", "energy_above_hull_meV_per_atom": 0, "magnetic_order_without_4f_moments": "none"}, "notes_on_the_results": {"notes": ["HSE06 puts the valence top at zone-boundary point k = (1, 0, −0.5), so the holes' masses may differ from these."], "on_the_method": {"known_error": "We have no test on bands as narrow as its electrons', whose masses depend strongly on the functional, and whose real carriers often hop as small polarons."}}, "run_times": {"this_property": ["Our DFT code, r²SCAN single point with band energies, 5 runs (13 atoms, 48 k-points): from 8 s (bands at 85 k-points) to 13 s (bands at 320 k-points) on 16 vCPUs (AMD EPYC), summing to 57 s.", "Our DFT code, r²SCAN single point with band energies (13 atoms, 48 k-points, bands at 1 k-point): 11 s on 4 vCPUs (AMD EPYC).", "BoltzTraP2, band interpolation and Boltzmann transport (13 atoms, 6 bands, 588 irreducible k-points): 7 s on 4 vCPUs (Intel Xeon).", "Together these used 16 vCPU-minutes."]}}